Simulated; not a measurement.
{"material": "amorphous C₅₈Si₄₂ at 2.608 g/cm³", "nominal_atomic_percent": {"C": 58.0, "Si": 42.0}, "how_its_cells_were_made": "Learned potentials (NEPs) cooled 6 melts of about 100 atoms (starting temperature 3400 to 4300 K) at 7.4 to 9.5 K/ps, at the stated density. Of several coolings of each, the amorphous one of lowest energy was annealed by the learned potential PET-MAD. The amorphous ones were 1 from NEP89 and 5 from the NEP fitted to PBEsol. VASP, in r²SCAN+rVV10 without spin, then relaxed each glass's atoms at 0 K. Springs hindered gas molecules from forming while it was hot. The density is an input. So fast a quench leaves far more dangling bonds than a real film has, and the composition may really crystallise or unmix.", "cell": "Number 6 of 6. One cell's values scatter about the glass's.", "atoms_in_the_cell": {"C": 58, "Si": 42}, "structure": {"method": "A learned potential's quench, last relaxed in r²SCAN+rVV10 by our DFT code.", "cubic_cell_side_angstrom": 10.611, "positions_angstrom": {"C": [[7.58, 3.34, 1.02], [10.56, 4.73, 7.24], [2.45, 6.4, 8.2], [5.17, 2.56, 6.03], [1.04, 3.6, 10.54], [8.2, 5.77, 5.1], [4.28, 8.77, 1.82], [7.37, 2.25, 3.95], [3.8, 6.86, 10.57], [1.39, 9.61, 8.14], [10.06, 7.5, 9.09], [0.42, 5.05, 4.24], [9.48, 9.89, 1.18], [8.91, 10.13, 8.84], [4.9, 5.34, 7.71], [7.83, 5.29, 9.83], [4.16, 4.04, 10.38], [2.53, 3.61, 2.64], [0.19, 10.31, 4.25], [2.44, 6.71, 2.98], [8.33, 0.35, 0.88], [10.23, 2.07, 2.18], [9.57, 2.4, 9.64], [5.91, 7.8, 4.42], [7.47, 7.39, 7.64], [1.05, 10.15, 9.64], [8.86, 9.63, 7.33], [3.65, 5.27, 5.25], [0.16, 7.39, 6.15], [3.3, 1.43, 9.82], [5.72, 0.19, 5.73], [9.5, 0.5, 4.68], [10.38, 4.81, 3.05], [3.97, 8.24, 6.82], [7.01, 8.14, 0.0], [7.53, 4.66, 0.52], [7.64, 4.61, 8.64], [3.62, 0.96, 4.5], [1.65, 0.28, 7.2], [7.33, 0.5, 1.88], [4.77, 1.33, 5.3], [9.18, 7.77, 3.66], [8.15, 2.23, 6.77], [7.15, 10.09, 2.89], [6.9, 5.01, 5.51], [6.44, 1.69, 9.16], [2.16, 0.32, 1.94], [5.17, 5.5, 2.49], [4.03, 9.27, 0.34], [3.41, 10.03, 4.47], [1.78, 7.88, 3.28], [0.37, 1.26, 7.31], [3.6, 8.14, 10.09], [4.83, 2.25, 1.75], [2.68, 3.14, 7.74], [7.11, 7.73, 1.43], [0.23, 3.16, 9.51], [7.96, 8.42, 6.85]], "Si": [[5.93, 8.63, 2.67], [6.94, 5.88, 1.82], [9.29, 0.79, 6.5], [0.78, 3.16, 7.66], [3.18, 1.3, 7.94], [1.87, 0.03, 5.31], [8.49, 8.75, 2.3], [0.65, 6.23, 7.99], [10.04, 5.66, 5.78], [2.86, 8.28, 8.27], [3.66, 6.46, 6.75], [4.18, 4.03, 1.65], [5.52, 1.2, 7.41], [3.96, 6.87, 1.81], [8.78, 5.87, 3.31], [0.24, 8.24, 4.42], [2.65, 3.2, 9.71], [2.3, 5.06, 3.94], [0.77, 3.6, 1.84], [2.6, 0.02, 0.12], [3.23, 1.79, 2.76], [4.04, 3.96, 6.65], [9.2, 2.04, 3.73], [7.95, 2.76, 8.52], [4.92, 2.25, 10.36], [7.33, 0.06, 9.69], [8.96, 2.15, 0.72], [3.88, 5.56, 9.28], [10.42, 8.56, 7.49], [8.15, 7.16, 9.38], [2.86, 9.39, 2.84], [7.0, 3.1, 5.6], [0.31, 0.27, 2.33], [5.36, 5.81, 4.43], [5.67, 9.08, 9.82], [10.11, 9.14, 10.09], [6.69, 5.63, 7.32], [7.3, 0.42, 4.52], [7.8, 7.65, 5.07], [4.79, 9.09, 5.47], [6.6, 2.27, 2.23], [10.32, 0.8, 9.0]]}}, "density": {"method": "It's an input.", "g_per_cm3": 2.61}, "pressure": {"method": "The static pressure at that density, in r²SCAN+rVV10 by our DFT code.", "known_error": "It was within 1.5 GPa of VASP's in 19 films. It depends on the quench, and isn't a prediction of a deposited film's stress.", "gpa": -8.5}, "thermal_conductivity": {"method": "Calculated by the harmonic theory of Allen and Feldman, in r²SCAN+rVV10 without spin, by our plane-wave PAW DFT code. That relaxed the cell's atoms again at its volume, to 0.003 eV/Å, and found its force constants by perturbation theory, at 500 eV and the k-point (¼, ¼, ¼). They were interpolated to 4×4×4 wavevectors. The long-ranged forces of the Born charges are left out in this cell, where the filled and empty levels at that k-point, which may be a defect's, lie within 0.5 eV, and the levels there are smeared by 0.05 eV. A mode's diffusivity sums its couplings to the others by the heat flux, and we gave that sum's delta function a Gaussian's standard deviation of 1.8 meV, which is four spacings of the lower half of the modes. The modes have Bose–Einstein statistics, and the structure is frozen at every temperature. Anharmonicity, the long free paths of sound waves, any electrons' heat and a film's interfaces are left out.", "known_error": "It failed its check, and can read far too low. For 17 films of silicon nitride, silicon and carbon at room temperature, it gave a median 0.7 of the measured value, and 0.4 to 1.0 for eight in ten. It told them apart no better than one constant does. Hydrogenated silicon came out at a third of the measured value, and a bulk diamond-like carbon at under a tenth. Three carbon films read 0.8 to 1.5 at room temperature, and 0.4 to 0.9 at 100 K.", "cautions": ["Some of these results are doubtful; see the notes after them."], "at_300_k_w_per_m_k": 1.22, "along_x_y_and_z_at_300_k_w_per_m_k": [1.16, 1.17, 1.34], "by_temperature_w_per_m_k": {"100 K": 0.497, "150 K": 0.786, "200 K": 0.99, "250 K": 1.13, "300 K": 1.22, "400 K": 1.34, "500 K": 1.4, "600 K": 1.43}, "notes_on_the_results": {"cautions": ["In this cell, halving or doubling the Gaussian changes the value at 300 K by 12%.", "In this cell, halving or doubling the Gaussian changes the value at 100 K by 26%."]}}, "run_times": ["r²SCAN+rVV10 relaxation, perturbation theory and Allen–Feldman sums in our DFT code (100 atoms): 519 s on 16 vCPUs (AMD EPYC)."]}